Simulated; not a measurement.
{"formula": "YNiBi", "space_group": "F-43m", "property": "Pockels effect", "method": {"name": "r²SCAN perturbation theory for χ⁽²⁾, the Raman tensors, the Born charges and the vibrations at Γ, in a clamped cell at 0 K and at low optical frequency", "program": "The DFT code, with our own scripts for combining those by Veithen, Gonze and Ghosez's formula", "known_error": "In our tests on three crystals whose gaps in r²SCAN are under 1.5 eV, CdSe's r was 0.9 times the measured one, GaAs's 1.4 times, and CuCl's had the wrong sign."}, "notes": ["r is in Voigt's notation, with x, y and z along a, b and c. Symmetry gives the entries that aren't listed, and all change sign in the inverted crystal.", "Each largest value is over all polarisations of the light and directions of the field. The field's sense, which isn't given, is the one that makes r positive, and its parts' signs follow that.", "A field E changes the refractive index n by −n³rE/2.", "A direction in square brackets is a lattice vector's.", "If spin–orbit coupling, which this response leaves out, makes the real gap narrower than r²SCAN's is without it, the electrons' response is probably larger, and if it closes or inverts the gap these values don't hold.", "The tests that give the known error had no compound of Bi.", "The remaining notes are on the crystal's structure and ground state.", "The ground state's two gaps alone don't show whether spin–orbit coupling has inverted the bands.", "Without spin–orbit coupling, the gap in r²SCAN of a compound of Pb, Bi or Po can be far wider than the real one, as it is in PbTe and Bi₂Te₃."], "structure": {"cell": {"a": 6.449}, "sites": [["Y", "4a", 0, 0, 0], ["Ni", "4c", 0.25, 0.25, 0.25], ["Bi", "4b", 0.5, 0.5, 0.5]], "relaxed_in": "r²SCAN", "starting_structure": "a calculated one from the Materials Project"}, "values": {"largest_r_pm_per_V": 8.5, "largest_n3r_pm_per_V": 741, "largest_n3r_over_the_permittivity_along_the_field_pm_per_V": 32.9, "of_the_largest_r": {"light_polarised": "along [111]", "field": "along [111]", "electrons_part_pm_per_V": 9.37, "ions_part_pm_per_V": -0.87, "clamped_permittivity_along_the_field": 22.5, "vibrations_that_give_most": [{"frequency_cm-1": 148, "part_pm_per_V": -0.44, "kinetic_energy": "43% on Ni, 39% on Bi and 18% on Y"}, {"frequency_cm-1": 180, "part_pm_per_V": -0.43, "kinetic_energy": "57% on Y and 41% on Ni"}]}, "r_pm_per_V": {"r41": 7.36}, "electrons_parts_pm_per_V": {"r41": 8.12}, "ions_parts_pm_per_V": {"r41": -0.75}, "refractive_index": 4.433}, "ground_state": {"method": "r²SCAN", "program": "dft", "energy_above_hull_meV_per_atom": 0, "magnetic_order": "none"}, "notes_on_the_results": {"notes": ["The electrons' response keeps r²SCAN's own gap, which is about 0.3 eV on its k-mesh, though a mesh can miss the band edges. The cell is clamped, as above its acoustic resonances, so the part that a piezoelectric strain adds is left out.", "The product n³r is largest for about the same light and field as r.", "The ratio of n³r to the clamped permittivity along the field is largest for about the same light and field as r."]}, "run_times": {"this_property": ["r²SCAN DFPT Raman tensors and χ⁽²⁾ with their ground state (3 atoms, 5×5×5 k-mesh, 14×14×14 k-mesh for the density and further k-points of its own for the field's response): 79 s on 16 vCPUs (AMD EPYC).", "r²SCAN DFPT Γ-point phonons, permittivity and Born charges with their ground state (3 atoms, 7×7×7 k-mesh, 7×7×7 k-mesh for the density and further k-points of its own for the field's response): 22 s on 4 vCPUs (AMD EPYC).", "Together these used 23 vCPU-minutes."]}}